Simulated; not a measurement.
{"formula": "HfTa2Si2", "space_group": "P4/mbm", "property": "plasma frequency and Fermi velocity", "method": {"name": "r²SCAN", "program": "The DFT code and BoltzTraP2 26.3.1", "known_error": "In our tests on 28 metals, its plasma frequencies missed the measured ones by 13% in the median and were mostly too high, most of all in the magnets Fe and FeSn, at 1.7 and 2.6 times the measured."}, "notes": ["BoltzTraP2 interpolated the bands from 832 irreducible k-points. The sums over the Fermi surface are at 300 K, without spin–orbit coupling. The plasma frequency is Drude's, unscreened. All electrons are taken to have one mean free path λ, which isn't calculated. Correlations that make electrons heavier are left out."], "values": {"plasma_frequency_eV": 2.87, "rms_fermi_velocity_1e5_m_per_s": 4.85, "resistivity_times_mean_free_path_1e-16_ohm_m2": 30.6, "lowest_plasma_frequency_eV": 2.69, "highest_plasma_frequency_eV": 3.2, "resistivity_times_mean_free_path_along_best_axis_1e-16_ohm_m2": 24.8, "resistivity_times_mean_free_path_along_worst_axis_1e-16_ohm_m2": 34.6}, "structure": {"cell": {"a": 6.821, "c": 3.485}, "sites": [["Hf", "2a", 0, 0, 0], ["Ta", "4h", 0.1705, 0.6705, 0.5], ["Si", "4g", 0.3747, 0.8747, 0]], "relaxed_in": "r²SCAN", "starting_structure": "a calculated one from the Open Quantum Materials Database"}, "ground_state": {"method": "r²SCAN", "program": "dft", "energy_above_hull_meV_per_atom": 65, "magnetic_order": "none"}, "notes_on_the_results": {"notes": ["The plasma frequency is 2.69 eV in the ab plane and 3.20 along c, with a root mean square of 2.87. On their own k-mesh, these sums have 0.22 states per eV and atom at the Fermi level.", "The resistivity times λ is 34.6 × 10⁻¹⁶ Ω m² in the ab plane and 24.8 along c, with a harmonic mean of 30.6."]}, "run_times": {"this_property": ["r²SCAN single point with band energies (10 atoms, 256 k-points, bands at 60 k-points): 9 s on 4 vCPUs (AMD EPYC).", "r²SCAN single point with band energies, 6 runs (10 atoms, 256 k-points): from 8 s (bands at 140 k-points) to 19 s (bands at 832 k-points) on 16 vCPUs (Intel Xeon), summing to 76 s.", "BoltzTraP2, band interpolation and Boltzmann transport, 4 runs (10 atoms, 7 bands): from 4 s (60 irreducible k-points) to 7 s (832 irreducible k-points) on 4 vCPUs (Intel Xeon), summing to 19 s.", "Together these used 22 vCPU-minutes."]}}